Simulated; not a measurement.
{"formula": "Ba2GaSn", "space_group": "P2_1/m", "property": "orbital make-up of the electronic states", "method": {"name": "r²SCAN, with Löwdin's projections of the states", "program": "our DFT code", "known_error": "In our tests on 61 crystals, our DFT code and VASP agreed within 0.05 eV on a centre and 1 point on a share nine times in ten, but another choice of orbitals often changes a share by 10 to 60% of itself, and typically moves a centre by 0.1 eV, or by 0.3 for an early metal's d and 0.7 for a metal's p."}, "notes": ["Our DFT code projects the states on free atoms' orbitals, made orthogonal by Löwdin's method, and our own script averages over energy, so counts and shares are approximate.", "A shell's centre is the mean energy of the middle 80% of its filled states, over all its element's atoms, and its marks are the means around their 10% and 90% points. Its count includes its share of the bonds, so a formally empty shell has one too.", "Energies are from the valence-band top, and states are counted down to −17 eV. A shell may have gaps between its marks, so its centre is a mean and needn't be a level. Weight in a distant band can pull a mark far out, and the centre too.", "The shares of the highest filled and the lowest empty state are means over any states that are degenerate with them. Those within 0.3 eV can differ, since a flatter band nearby can outweigh that state.", "The rest of the states lies in shells that aren't named, such as most elements' outer s, or in no orbital, as between the atoms. Most metals' empty p shells aren't projected on, so their neighbours' counts and shares take in part of that weight.", "The empty d shell of Ba is projected on for the shares, and not for the counts.", "The d shell of Ba is wide enough to take in part of the neighbours' states, so its weight in the filled states can be too high.", "These states are calculated without spin–orbit coupling, which would split Ba 5p and Sn 5p.", "The remaining notes are on the crystal's structure and ground state.", "r²SCAN can choose the wrong magnetic order, or give one to a crystal that really has none."], "caution": "The crystal's structure or ground state is in some doubt; see the notes after the results.", "values": {"filled_shells": {"Ba 5p": {"electrons_per_atom": 6.0, "centre_eV": -14.05, "lower_mark_eV": -14.3, "upper_mark_eV": -13.9}, "Ga 4s": {"electrons_per_atom": 1.5, "centre_eV": -5.57, "lower_mark_eV": -7.7, "upper_mark_eV": -3.0}, "Ga 4p": {"electrons_per_atom": 2.7, "centre_eV": -1.45, "lower_mark_eV": -6.6, "upper_mark_eV": -0.3}, "Sn 5s": {"electrons_per_atom": 1.5, "centre_eV": -6.74, "lower_mark_eV": -7.9, "upper_mark_eV": -4.1}, "Sn 5p": {"electrons_per_atom": 3.6, "centre_eV": -1.42, "lower_mark_eV": -4.8, "upper_mark_eV": -0.5}}, "shares_within_0.3_eV_of_the_valence_band_top_percent": {"Ba 5d": 40, "Ga 4p": 30, "Sn 5p": 23, "Ga 4s": 1, "the rest": 6}, "shares_within_0.3_eV_of_the_conduction_band_bottom_percent": {"Ba 5d": 56, "Ga 4p": 30, "Sn 5p": 6, "Ga 4s": 1, "Sn 5s": 1, "the rest": 6}, "shares_of_the_highest_filled_state_percent": {"Sn 5p": 49, "Ga 4p": 31, "Ba 5d": 6, "Ga 4s": 3, "the rest": 11}, "shares_of_the_lowest_empty_state_percent": {"Ba 5d": 50, "Ga 4p": 42, "Sn 5p": 2, "the rest": 6}}, "structure": {"cell": {"a": 6.914, "b": 4.609, "c": 10.033, "beta": 107.89}, "sites": [["Ba", "2e", 0.2026, 0.25, 0.425], ["Ba", "2e", 0.712, 0.25, 0.9365], ["Ga", "2e", 0.1537, 0.25, 0.7836], ["Sn", "2e", 0.6481, 0.25, 0.2832]], "relaxed_in": "r²SCAN", "starting_structure": "a calculated one from the Alexandria database"}, "ground_state": {"method": "r²SCAN", "program": "our DFT code", "energy_above_hull_meV_per_atom": 45, "magnetic_order": "antiferromagnetic"}, "notes_on_the_results": {"notes": ["The highest energy at which Ba 5p holds most of the states is −13.82 eV, and the next band begins 5.60 eV above that.", "The remaining notes are on the crystal's structure and ground state.", "In r²SCAN, a gap as narrow as this crystal's is often half the real one, or less."]}, "run_times": {"this_property": ["Our DFT code, r²SCAN single point with density of states, 2 runs (8 atoms, 105 k-points, 648-point k-mesh for the density of states, spin-polarised): 1.7 to 2.0 min each on 16 vCPUs (AMD EPYC).", "Of these, the runs added for the analysis of the shells (methods run: r²SCAN) used 27 vCPU-minutes.", "Of these, the runs added for the analysis of the band edges (methods run: r²SCAN) used 33 vCPU-minutes.", "A calculation may also rest on runs that weren't added for it."]}}